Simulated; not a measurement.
{"formula": "Ra2AmWO6", "space_group": "Fm-3m", "property": "plasma frequency and Fermi velocity", "method": {"name": "r²SCAN+U (U = 3 eV on W)", "program": "The DFT code and BoltzTraP2 26.3.1", "known_error": "In our tests on 28 metals, its plasma frequencies missed the measured ones by 13% in the median and were mostly too high, most of all in the magnets Fe and FeSn, at 1.7 and 2.6 times the measured."}, "notes": ["BoltzTraP2 interpolated the bands from 456 irreducible k-points. The sums over the Fermi surface are at 300 K, without spin–orbit coupling. The plasma frequency is Drude's, unscreened. All electrons are taken to have one mean free path λ, which isn't calculated. Correlations that make electrons heavier are left out.", "In reality an actinide's 5f bands are much changed by spin–orbit coupling and by correlation, which are left out, so these figures are only a rough guide wherever those bands reach the Fermi level.", "These figures depend on the U, and this method can leave a real Mott insulator metallic.", "These are the figures of the magnetic order that is given, and can change much with that order.", "The remaining notes are on the crystal's structure and ground state.", "Nearly all the compounds of Am and Ra from which the hull is built are copies of like elements' compounds, so a missing competing phase is likelier than usual.", "A partly filled 5f shell has several states in r²SCAN, and a calculation can end in one that is up to 0.1 eV per atom above the lowest, with another gap and another ranking of the magnetic orders. In our tests against measurement, r²SCAN bound trivalent americium too weakly, by about 0.8 eV for each Am atom, and tetravalent by 0.4. So it can make americium divalent where it really isn't.", "The ground state's moments on americium are the spins alone, without the orbital moments that spin–orbit coupling brings. In trivalent americium, the usual kind, the orbital moment cancels the spin, so americium may really have no moment.", "r²SCAN puts the filled 5f levels of americium too high and the empty ones too low, which can close a gap, and then makes its magnetic order unreliable.", "The magnetic orders were compared without spin–orbit coupling, which is strong on W, and can change which is lowest.", "r²SCAN+U can choose the wrong magnetic order, or give one to a crystal that really has none."], "caution": "Some of these results are doubtful; see the notes after them.", "values": {"plasma_frequency_eV": 0.78, "rms_fermi_velocity_1e5_m_per_s": 1.52, "resistivity_times_mean_free_path_1e-16_ohm_m2": 147, "spin_polarisation_of_current_percent": 100}, "structure": {"cell": {"a": 8.639}, "sites": [["Ra", "8c", 0.25, 0.25, 0.25], ["Am", "4a", 0, 0, 0], ["W", "4b", 0.5, 0.5, 0.5], ["O", "24e", 0.2732, 0, 0]], "relaxed_in": "r²SCAN+U (U = 3 eV on W)", "starting_structure": "a guess, made by putting other elements into another crystal's structure, with its cell estimated from like compounds, by learned potentials and a fit to DFT's volumes"}, "ground_state": {"method": "r²SCAN+U", "program": "dft", "energy_above_hull_meV_per_atom": 2, "magnetic_order": "ferromagnetic", "kind_of_order_is_decided_in_this_method": false}, "notes_on_the_results": {"notes": ["The mean plasma frequency is 0.78 eV for the majority spin and 0.00 eV for the minority spin, which add in squares. In these sums the two spins have 0.16 and 0.00 states per eV and atom. With one relaxation time, the current's spin polarisation is 100%, in favour of the majority spin.", "In this method it has few carriers, whose number rests on a slight overlap of the bands, so these figures are only rough.", "The remaining notes are on the crystal's structure and ground state.", "The crystal's relaxation began in space group I4/m with 10 atoms in the primitive cell, and ended within 0.03 Å of the higher symmetry of space group Fm-3m.", "The lowest calculated mixture of competing phases rests on the fitted energy of W, with which that metal's compounds are usually off by 0.1 eV for each of its atoms, and seldom by over 0.3. Alloys and other metal-rich compounds of W are left out in r²SCAN+U, and one of them might lower the mixture.", "The magnetic order is undecided, since the lowest states are too close to rank with confidence.", "The crystal comes out as a metal with its U, which suits insulators: a U favours moments, and an order of charges or orbitals that would open a gap can be missed."]}, "run_times": {"this_property": ["r²SCAN+U single point with band energies, 5 runs (10 atoms, 8×8×8 k-mesh, spin-polarised): from 31 s (bands at 78 k-points) to 84 s (bands at 320 k-points) on 16 vCPUs, summing to 5.1 min.", "BoltzTraP2, band interpolation and Boltzmann transport, 3 runs (10 atoms, 9 bands): from 4 s (78 irreducible k-points) to 5 s (456 irreducible k-points) on 4 vCPUs (AMD EPYC), summing to 14 s.", "Together these used 82 vCPU-minutes."]}}